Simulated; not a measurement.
{"material": "amorphous Si₆₈Al₂₁Y₁₁ oxide", "nominal_atomic_percent": {"Al": 7.39, "O": 64.79, "Si": 23.94, "Y": 3.87}, "how_its_cells_were_made": "The learned potential PET-MAD-S 1.6 cooled 6 melts of about 100 atoms (starting temperature 3900 to 4300 K) at 87 to 95 K/ps, with its pressure corrected to DFT's, to 45% of their starting temperature, and then to 300 K in a few ps. VASP, in r²SCAN+rVV10 without spin, then relaxed each glass's atoms and volume at 0 K. Springs kept the hot anions from pairing. So fast a quench leaves more disorder than a real glass has, and the composition may really crystallise or unmix.", "cell": "Number 5 of 6. One cell's values scatter about the glass's.", "atoms_in_the_cell": {"Al": 7, "O": 63, "Si": 24, "Y": 3}, "structure": {"method": "A learned potential's quench, last relaxed in r²SCAN+rVV10 by our DFT code.", "cubic_cell_side_angstrom": 11.108, "positions_angstrom": {"Al": [[7.88, 5.81, 4.75], [4.29, 6.79, 9.4], [1.0, 5.92, 2.03], [9.49, 7.63, 6.98], [2.37, 5.27, 8.27], [5.88, 1.69, 5.83], [1.77, 0.84, 2.69]], "O": [[4.75, 2.65, 2.44], [2.36, 4.53, 0.1], [8.04, 5.59, 11.01], [6.93, 4.01, 2.17], [9.89, 8.85, 3.55], [5.07, 4.62, 6.83], [4.7, 5.37, 1.97], [9.45, 4.33, 9.18], [6.28, 6.65, 4.24], [2.19, 2.06, 3.92], [8.9, 9.49, 1.29], [7.23, 9.06, 3.26], [5.2, 0.08, 6.15], [3.02, 2.42, 9.96], [1.56, 8.33, 6.24], [5.1, 0.0, 2.74], [4.66, 8.63, 3.55], [5.06, 3.67, 0.11], [3.91, 9.19, 6.86], [10.23, 9.8, 10.12], [6.83, 1.32, 1.49], [10.28, 9.16, 6.82], [1.16, 9.27, 8.59], [3.83, 4.99, 9.31], [0.8, 4.79, 9.09], [6.82, 2.65, 6.88], [4.16, 2.29, 6.05], [8.11, 7.78, 7.98], [3.38, 7.43, 10.67], [7.53, 5.2, 6.35], [9.95, 2.08, 4.61], [1.99, 4.66, 2.7], [8.71, 0.09, 3.34], [0.0, 6.51, 3.3], [2.72, 10.6, 3.5], [6.85, 4.41, 8.82], [9.1, 4.47, 4.35], [0.08, 0.64, 2.74], [5.83, 7.42, 9.2], [0.54, 2.71, 10.78], [2.46, 4.1, 7.06], [1.24, 10.94, 6.52], [9.25, 2.25, 1.95], [6.29, 8.84, 5.67], [3.0, 6.93, 8.05], [8.66, 0.54, 10.96], [1.33, 9.03, 0.11], [6.26, 9.73, 8.11], [11.1, 5.19, 0.71], [10.28, 3.78, 6.78], [0.62, 3.98, 4.74], [10.53, 6.33, 7.58], [2.31, 1.27, 1.13], [8.54, 6.55, 3.01], [2.2, 7.22, 1.87], [9.18, 7.05, 5.3], [3.62, 6.86, 5.54], [3.62, 9.38, 1.31], [7.64, 9.23, 10.17], [6.43, 1.69, 4.21], [1.27, 0.31, 10.01], [8.07, 3.05, 10.89], [3.36, 4.31, 4.69]], "Si": [[8.83, 10.03, 10.88], [9.81, 1.28, 3.21], [0.7, 9.5, 7.03], [5.4, 3.98, 1.71], [10.42, 4.82, 8.02], [8.18, 1.78, 0.75], [3.66, 3.83, 10.48], [3.8, 3.87, 6.21], [6.64, 4.22, 7.21], [2.63, 8.25, 0.67], [1.8, 1.62, 10.77], [9.79, 7.26, 3.77], [6.19, 8.25, 4.17], [8.01, 4.42, 9.95], [8.67, 9.67, 2.86], [1.99, 3.68, 3.98], [3.03, 7.81, 6.62], [0.82, 4.29, 10.74], [5.47, 9.71, 6.73], [4.04, 9.94, 2.74], [7.01, 8.47, 8.88], [5.83, 1.46, 2.75], [10.19, 3.6, 5.15], [0.72, 9.89, 9.99]], "Y": [[2.95, 0.45, 5.59], [8.79, 4.8, 1.75], [3.76, 6.34, 3.49]]}}, "density": {"method": "The volume that VASP's r²SCAN+rVV10 gave after the learned potential's quench.", "known_error": "It was 4% from the measured density (root mean square) in 45 oxide glasses and dense films.", "g_per_cm3": 2.59}, "thermal_conductivity": {"method": "Calculated by the harmonic theory of Allen and Feldman, in r²SCAN+rVV10 without spin, by our plane-wave PAW DFT code. That relaxed the cell's atoms again at its volume, to 0.003 eV/Å, and found its force constants by perturbation theory, at 500 eV and Γ. They were interpolated to 4×4×4 wavevectors, with the long-ranged forces of the Born charges. A mode's diffusivity sums its couplings to the others by the heat flux, and we gave that sum's delta function a Gaussian's standard deviation of 1.5 meV, which is four spacings of the lower half of the modes. The modes have Bose–Einstein statistics, and the structure is frozen at every temperature. Anharmonicity, the long free paths of sound waves, any electrons' heat and a film's interfaces are left out.", "known_error": "It usually reads low, and it failed its check on films. For about 55 bulk oxide glasses at room temperature, it gave a median 0.8 of the measured value, and 0.65 to 1.1 for eight in ten. About a quarter of those were measured as diffusivities, which we multiplied by our own heat capacities. For 19 oxide and nitride films the median was 0.8 too, but that range was 0.5 to 1.6, and it predicted the changes between one laboratory's films no better than assuming none. In–Zn and In–Ga–Zn oxides read 0.45 to 0.75, and no oxide of Hf or Zr could be checked. Other temperatures are nearly unchecked, and the cold values can be much lower still, as Si₃N₄'s was at 100 K.", "at_300_k_w_per_m_k": 0.88, "along_x_y_and_z_at_300_k_w_per_m_k": [0.914, 0.84, 0.888], "by_temperature_w_per_m_k": {"100 K": 0.432, "150 K": 0.606, "200 K": 0.727, "250 K": 0.815, "300 K": 0.88, "400 K": 0.969, "500 K": 1.02, "600 K": 1.06}}, "dielectric_response": {"method": "Perturbation theory in r²SCAN+rVV10 by our DFT code, on a shifted 2×2×2 mesh, with the ions' part from the harmonic modes at Γ. One soft mode can dominate that part in a cell.", "known_error": "These weren't themselves checked against measurements. In 356 oxide cells both constants were a median 2% above those of a method in VASP, whose static constant erred by about 25% against measured oxides. That one was 1.6 to 1.8 times too high for five of nine films with much La or Zr, and only 0.4 to 0.6 of the four highest measured constants, those of Nb₂O₅, SrTa₂O₆, LaLuO₃ and a bismuth borate.", "electronic_dielectric_constant": 2.37, "static_dielectric_constant": 5.44, "mean_born_charges_e": {"Al": 2.7, "O": -1.7, "Si": 3.23, "Y": 3.46}}, "run_times": ["r²SCAN+rVV10 relaxation, perturbation theory with a field and Allen–Feldman sums in our DFT code (97 atoms): 268 s on 16 vCPUs (AMD EPYC)."]}